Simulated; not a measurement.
{"formula": "Ba2YSb2", "space_group": "Ibam", "property": "Bader charges", "method": {"name": "r²SCAN+rVV10, with Bader's analysis of the density", "program": "our DFT code", "known_error": "In our tests on over 100 crystals, our DFT code's and VASP's mean charges of an element differed by 0.01 e in the median, and by about 0.3 e at most, in perchlorates, where our DFT code's match a calculation with all the electrons."}, "notes": ["A Bader charge is not an oxidation state: in a salt it's usually smaller, and in an alloy it also counts how the atoms share the space.", "Our own script averages the atoms' charges, and gives any maximum of the density on a bond between two like atoms of a non-metal or metalloid to those atoms.", "Electrons between the atoms, as in an electride, count as an atom's unless the density has a maximum there.", "The values leave out spin–orbit coupling.", "The remaining notes are on the crystal's structure and ground state.", "r²SCAN+rVV10 can give a metal moments that are too large, or that the real one lacks, and can choose the wrong order."], "caution": "The crystal's structure or ground state is in some doubt; see the notes after the results.", "structure": {"cell": {"a": 8.214, "b": 14.021, "c": 7.085}, "sites": [["Ba", "8j", 0.1573, 0.354, 0], ["Y", "4a", 0, 0, 0.25], ["Sb", "8j", 0.2351, 0.1108, 0]], "relaxed_in": "r²SCAN+rVV10", "starting_structure": "a calculated one from the Alexandria database"}, "values": {"mean_charges_e": {"Ba": 1.26, "Y": 1.4, "Sb": -1.96}, "mean_basin_volumes_Å3": {"Ba": 33.2, "Y": 20.4, "Sb": 58.6}}, "ground_state": {"method": "r²SCAN+rVV10", "program": "our DFT code", "energy_above_hull_meV_per_atom": 113, "magnetic_order": "antiferromagnetic", "kind_of_order_is_decided_in_this_method": false}, "notes_on_the_results": {"notes": ["The remaining notes are on the crystal's structure and ground state.", "The magnetic order is undecided, since the lowest states are too close to rank with confidence."]}, "run_times": {"this_property": ["Our DFT code, r²SCAN+rVV10 single point with Bader charges (20 atoms, 120 k-points, spin-polarised): 2.6 min on 16 vCPUs (Intel Xeon)."]}}